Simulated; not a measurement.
{"title": "HF splitting its H–F bond, from starts over AlF₂ and N, on bare AlN(10-10) (after 2 HF)", "sort": "a cation's further halogenation", "process": "chemical etching, by neutral molecules or atoms in a vacuum, with no ions, light or solvent", "equation": "*AlF₂ + *N + HF(g) → *AlF₂–F + *N–H", "notation": "A star marks an atom that is bound to the rest of the solid, a dot a dangling bond, and (g) one molecule or atom in the gas. A cation is written with every halogen that touches it, shared ones included, and without its other anions, so that isn't its valence.", "surface": "bare AlN(10-10). The surface had already been through *Al + *N + HF(g) → *Al–F + *N–H. Then came *AlF + *N + HF(g) → *AlF–F + *N–H. Each earlier step gave the lowest such product that a search found, whatever its barrier. A freer search of one of those steps ended with another bond broken, and the search for this step didn't start from that form, whatever its energy.", "molecules": ["HF, hydrogen fluoride"], "series": [{"series": "A molecule parts over two of the surface's atoms (the etchant: HF; the proton's relay: none; the earlier steps: 2 × HF on one cation; the atoms to which its halves are drawn: a cation and N)", "what_changes": "the surface and its site", "here": "bare AlN(10-10); Al and N"}, {"series": "A molecule parts over two of the surface's atoms (the etchant: HF; the proton's relay: none; the surface: bare AlN(10-10); the atoms to which its halves are drawn: Al and N; the earlier steps' gas: HF)", "what_changes": "the number of earlier steps on that atom", "here": "2"}, {"series": "A molecule parts over two of the surface's atoms (the etchant: HX; the proton's relay: none; the surface: bare AlN(10-10); the earlier steps: 2 × HX on one Al; the atoms to which its halves are drawn: Al and N)", "what_changes": "the halogen X", "here": "F"}], "method": {"slab": "The slab was cut from the bulk crystal, with 4 bilayers and a bare, relaxed back. The lowest 2 are held. For this record DFT relaxed all but the 48 held atoms of the slab's 100 (Al₄₈N₄₈H₂F₂), in a periodic cell of 10.56 by 9.95 Å at 118° (0.93 nm²) that is 25 Å high. The cell's sides and the held atoms' places were set beforehand, with our DFT code, another plane-wave PAW code.", "dft": "Plane-wave PAW DFT in VASP 6.6.1, with a cutoff of 500 eV, the Γ point alone, Gaussian smearing of 0.01 eV and a dipole correction. Each gas is one molecule in a box, at the same cutoff. The PAW datasets are VASP's Al, F_GW_new, H_GW and N_GW_new, whose projectors are applied in real space on slabs. Structures were converged on r²SCAN+rVV10's own forces, to 0.03 eV/Å unless a doubt says otherwise, by our optimiser, in which a learned potential only chooses the next point. Each energy is then a single point from a fresh start, with its total moment held at a whole number. Where a closed shell on a slab had orbitals that polarise easily, or a narrow gap, a start with opposed moments was tried too, and a triplet if that won, if the gap was narrow or, in r²SCAN+rVV10, if one atom had filled and empty levels close together. A molecule with a small gap was tried at other total moments. Other methods began from r²SCAN+rVV10's moments, and on a slab kept an open shell's total. The lowest state is given, and that search can miss a lower one. The values in HSE06-D3(BJ), rev-vdW-DF2 and RPBE are such single points on r²SCAN+rVV10's structures, and not those methods' own minima or saddles. RPBE has no dispersion term, so can put a state that dispersion binds, as it does a large adsorbed molecule, far too high. Short launches in RPBE start each run, seed its spins, and print the charges of r²SCAN+rVV10's orbitals, which they then hold still. Their energies and forces, of which VASP can warn, aren't used. HSE06's exact exchange is on VASP's coarser grid (PRECFOCK = Fast), which by an estimate puts about 1% of such cases off by 0.02 to 0.05 eV, or over 10% of a small value.", "search": "Paths were searched with the potential PET-MAD (PET-MAD-S 1.6, learned from r²SCAN without spin), with D3(BJ) added. From 3 choices of reacting atoms it relaxed 96 poses with the bonds half made, tried to climb from 8 of them to saddles, and drove the bonds from 26 other starts, and found 6 paths, repeats included. The choices were of these sorts: over two bonded atoms; over two atoms that aren't bonded. 3 of the lowest paths were then tried in DFT. The record gives one that runs downhill from the gas if there is one, and otherwise the lowest, preferring those without side reactions. Each saddle has a negative curvature in DFT, and was followed down on both sides. A lower path, or another reaction altogether, may exist. Any barrier between the gas and the path's start wasn't searched for in DFT. Beside those counts, a second search from 23 new starts, with another learned potential, offered DFT no further path."}, "known_errors": ["This sort of step hasn't been checked against measurements. Where 17 saddles from the same search were set against experiments, mostly for small molecules on silicon and metals, r²SCAN+rVV10's energy from the gas was off by 0.38 eV on average (70% of their mean size), and too low in 16. These checks, and any counts of repeated searches, are from calculations in our DFT code, another code. The quickest 26 of 28 steps that were searched afresh in both codes had the same sort of outcome, though in one a search found only a part of the path. Their r²SCAN+rVV10 barriers and other energies differed by a mean 0.018 eV (under 2%), and by at most 0.05 eV but for two reaction energies (0.13 and 0.28 eV), whose searches probably found different products. The other 2 weren't compared.", "In a random 44 steps with a whole barrier, a harder search from another seed moved that by a mean 0.04 eV (3%), and lowered no highest saddle by over 0.05 eV, but in two it found only a barrier 0.3 or 0.5 eV (5 or 48%) higher. Of eight with a partial or stray path, it lowered one by 1.05 eV (75% of those barriers' mean). Of 11 with no barrier, it gave a saddle in one. ", "Energies are electronic ones, extrapolated to no smearing, with no zero-point, thermal or entropy terms and no spin–orbit coupling. They hold for this slab and coverage, and the slab's size wasn't varied for this case.", "A surface that earlier steps prepared may not be in its lowest form. "], "doubts": ["Some of these results are doubtful; see the notes after them."], "reacting_bonds": {"mechanism_searched": "The molecule's F goes to Al. Its H is drawn towards N, but may end elsewhere.", "site_and_mechanism": "over two atoms that aren't bonded", "bonds_to_form": ["Al85–F101"], "bonds_to_break": ["F101–H102"], "pairs_that_the_search_drew_together": ["N92–H102"]}, "outcome": "No stable product was found. The atoms had to be dragged into the product's bonding, and fell out of it when they were let go. Any saddle among the states only leads to an intermediate on the way.", "values": [{"quantity": "barrier", "definition": "The step has no stable product, and so no barrier.", "eV": null}], "notes": ["No rate is given, since the barrier or the vibrations that were calculated don't support one."], "states": {"about": "All of these are r²SCAN+rVV10's, unless a key names another method. An atom's number is its place in the cell, and a bonded neighbour is any atom within about 1.3 times the sum of the covalent radii, which at a saddle can be a mere contact. Energies count from the surface before the step, with any arriving gas far away. An imaginary wavenumber is from DFT's curvature along a direction that the optimiser's model gave, so its size is roughly a lower limit. Stiff vibrations are the harmonic ones above 1300 cm⁻¹, of the atoms around the reacting bonds alone. A slab's gap and edges are those of the whole thin slab at its k-points, surface states and underside included, so they aren't the material's own. Where a molecule has no bound empty level, its LUMO is a state of its box. The dipole is the whole cell's, and is positive where its positive end is on top. Bader's charges are from VASP's smooth valence density, in basins that critic2 found, and in tests lay up to 0.23 e from those of our DFT code (about 6% of Si's, and 10% of H's). ", "in_order": [{"state": "the surface before the step", "is": "a minimum", "stiff_vibrations_per_cm": [3367], "bonded_neighbours_Å": {"Al85": "F99 1.66, F97 1.80, N81 1.88, N91 1.91", "N92": "Al86 1.74, Al73 1.81, Al75 1.82"}, "bader_charges_e": {"Al85": 2.46, "N92": -2.31}, "gap_eV": {"r²SCAN+rVV10": 2.89, "HSE06-D3(BJ)": 3.67}, "band_edges_from_the_vacuum_eV": {"r²SCAN+rVV10": {"highest_filled": -5.96, "lowest_empty": -3.06}, "HSE06-D3(BJ)": {"highest_filled": -6.5, "lowest_empty": -2.83}}, "dipole_e_Å": -0.21}, {"state": "the arriving gas", "is": "a molecule of HF", "lengths_Å": {"F101–H102": 0.92}, "stiff_vibrations_per_cm": [4055], "bonded_neighbours_Å": {"F101": "H102 0.92", "H102": "F101 0.92"}, "bader_charges_e": {"F101": -0.77, "H102": 0.77}, "homo_lumo_gap_eV": {"r²SCAN+rVV10": 9.72, "HSE06-D3(BJ)": 10.73}}, {"state": "the path's start", "is": "a minimum", "energy_eV": -4.25, "lengths_Å": {"Al85–F101": 4.36, "F101–H102": 2.86, "N92–H102": 1.02}, "stiff_vibrations_per_cm": [3306, 3407], "bonded_neighbours_Å": {"Al85": "F99 1.67, F97 1.80, N91 1.88, N81 1.88", "N92": "H102 1.02, Al86 1.87, Al73 1.88, Al75 1.89", "F101": "Al86 1.68", "H102": "N92 1.02"}, "bader_charges_e": {"Al85": 2.46, "N92": -2.06, "F101": -0.87, "H102": 0.45, "sum over the atoms from the gas": -0.42}, "gap_eV": {"r²SCAN+rVV10": 2.9, "HSE06-D3(BJ)": 3.66}, "dipole_e_Å": -0.37, "other_bonds_since_the_reactants": "Al86–F101 formed"}, {"state": "the saddle", "is": "a saddle", "energy_eV": -3.25, "lengths_Å": {"Al85–F101": 3.74, "F101–H102": 2.75, "N92–H102": 1.02}, "angles_deg": {"H102–F101–Al85": 150}, "stiff_vibrations_per_cm": [3263, 3418], "bonded_neighbours_Å": {"Al85": "F99 1.65, F97 1.85, N91 1.92, N93 1.98", "N92": "H102 1.02, Al86 1.87, Al73 1.88, Al75 1.90", "F101": "Al86 1.68", "H102": "N92 1.02"}, "bader_charges_e": {"Al85": 2.46, "N92": -2.04, "F101": -0.87, "H102": 0.43, "sum over the atoms from the gas": -0.43}, "gap_eV": {"r²SCAN+rVV10": 3.18, "HSE06-D3(BJ)": 3.93}, "dipole_e_Å": -0.59, "other_bonds_since_the_reactants": "Al85–N93 and Al86–F101 formed, and N81–Al85 parted"}, {"state": "intermediate 1", "is": "a minimum", "energy_eV": -3.41, "lengths_Å": {"Al85–F101": 3.45, "F101–H102": 2.72, "N92–H102": 1.02}, "other_bonds_since_the_reactants": "Al85–N93 and Al86–F101 formed, and N81–Al85 parted"}, {"state": "the path's end", "is": "no minimum, but the point to which the atoms were dragged", "energy_eV": -2.58, "lengths_Å": {"Al85–F101": 2.31, "F101–H102": 3.19, "N92–H102": 1.02}, "other_bonds_since_the_reactants": "Al85–N93 and Al86–F101 formed, and N81–Al85 parted"}]}, "structures": {"about": "Positions in Å of the reacting groups and the atoms that hold them, with the vacuum along +z. The minima and saddles are r²SCAN+rVV10's. The slab is periodic in its plane, so two bonded atoms may be printed a cell apart.", "the path's start": "Al73 -2.36 4.32 14.01; Al75 0.41 5.91 14.05; N81 -0.52 7.56 14.05; Al85 -1.62 7.85 15.55; Al86 -4.48 11.73 14.90; N91 -2.96 9.03 14.98; N92 -0.70 4.60 14.84; N93 -0.29 10.48 14.79; F97 -0.14 8.35 16.45; F99 -2.23 6.61 16.49; F101 -4.21 11.24 16.48; H102 -0.91 4.88 15.80", "the saddle": "Al73 -2.38 4.33 14.04; Al75 0.36 5.95 14.04; N81 -0.51 7.57 14.00; Al85 -1.37 8.94 15.97; Al86 -4.47 11.74 14.89; N91 -3.00 9.14 14.98; N92 -0.70 4.60 14.85; N93 -0.38 10.28 14.90; F97 0.31 8.30 16.42; F99 -1.95 8.91 17.51; F101 -4.21 11.32 16.49; H102 -0.84 4.87 15.82"}, "notes_on_the_results": {"doubts": ["One of the potential's lowest adsorbed complexes reacted as DFT relaxed it, by this step or another, so there may be a way with no barrier."]}, "run_times": ["search for the lowest product with the learned potential PET-MAD and D3(BJ), 4 runs (98 to 102 atoms): 227 to 385 s each on 16 vCPUs (AMD EPYC).", "r²SCAN+rVV10 relaxation in VASP, with the learned potential PET-MAD choosing the steps (96 atoms): 208 s on 16 vCPUs (AMD EPYC).", "r²SCAN+rVV10 single point in VASP, after a rough start in RPBE, 15 runs (96 to 102 atoms): 149 to 953 s each on 32 vCPUs (AMD EPYC, Intel Xeon).", "r²SCAN+rVV10 relaxation of a molecule in VASP, with the learned potential PET-MAD choosing the steps (2 atoms): 112 s on 8 vCPUs (AMD EPYC).", "r²SCAN+rVV10 single point of a molecule in VASP, after a rough start in RPBE (2 atoms): 94 s on 8 vCPUs (AMD EPYC).", "r²SCAN+rVV10 relaxation in VASP, with the learned potential PET-MAD choosing the steps, 10 runs (98 to 102 atoms): 141 to 1,814 s each on 32 vCPUs (AMD EPYC, Intel Xeon).", "relaxations with the learned potential PET-MAD and D3(BJ) (100 atoms): 205 s on 8 vCPUs (AMD EPYC).", "search for the step's paths with the learned potential PET-MAD and D3(BJ) (102 atoms): 3,243 s on 16 vCPUs (AMD EPYC).", "starts for a second search with the learned potential PET-MAD and D3(BJ) (102 atoms): 371 s on 8 vCPUs (AMD EPYC).", "searches for saddles and their ends with a learned potential, and not DFT (102 atoms): 156 s on one shared H100.", "r²SCAN+rVV10 search for saddles and their ends in VASP, with the learned potential PET-MAD choosing the steps (102 atoms): 2,660 s on 32 vCPUs (AMD EPYC).", "rev-vdW-DF2 single point of a molecule in VASP, after a rough start in RPBE (2 atoms): 34 s on 8 vCPUs (AMD EPYC).", "RPBE single point of a molecule in VASP, after a rough start in RPBE (2 atoms): 20 s on 8 vCPUs (AMD EPYC).", "HSE06-D3(BJ) single point of a molecule in VASP, after a rough start in RPBE (2 atoms): 30 s on 8 vCPUs (AMD EPYC).", "rev-vdW-DF2 single point in VASP, after a rough start in RPBE, 3 runs (100 to 102 atoms): 155 to 171 s each on 16 vCPUs (AMD EPYC).", "RPBE single point in VASP, after a rough start in RPBE, 3 runs (100 to 102 atoms): 121 to 157 s each on 16 vCPUs (AMD EPYC, Intel Xeon).", "HSE06-D3(BJ) single point in VASP, after a rough start in RPBE, 3 runs (100 to 102 atoms): 224 to 312 s each on 32 vCPUs (AMD EPYC, Intel Xeon).", "r²SCAN+rVV10 force constants by finite differences in VASP (2 atoms): 263 s on 8 vCPUs (AMD EPYC).", "r²SCAN+rVV10 force constants by finite differences in VASP, 3 runs (100 to 102 atoms): 1,832 to 3,426 s each on 32 vCPUs (AMD EPYC, Intel Xeon)."]}